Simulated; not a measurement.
{"formula": "Ni3PtGa2", "space_group": "Cmmm", "property": "electric field gradients and quadrupole couplings", "method": {"name": "r²SCAN", "program": "our DFT code", "known_error": "These runs use's own PAW data, which differ from the ground state's."}, "notes": ["The gradients are for atoms at rest. Vzz is the tensor's principal value of largest size. A coupling is the size of eQVzz/h, for the isotope's tabulated quadrupole moment Q (Stone, IAEA, INDC(NDS)-0833, 2021). A site's number counts its element's sites in the structure's order.", "Spin–orbit coupling is left out, which can move the gradients at and beside Pt. In our tests it moved some heavy elements' by next to nothing, and Bi's in Bi₂Se₃ by over half.", "We haven't compared a gradient at Pt with measurement, so the known error doesn't cover it."], "caution": "Some of these results are doubtful; see the notes after them.", "structure": {"cell": {"a": 3.75, "b": 11.175, "c": 3.532}, "sites": [["Ni", "2a", 0, 0, 0], ["Ni", "4i", 0, 0.326, 0], ["Pt", "2c", 0.5, 0, 0.5], ["Ga", "4j", 0, 0.161, 0.5]], "relaxed_in": "r²SCAN", "starting_structure": "a calculated one from the Alexandria database"}, "values": {"sites": {"Ni1": {"Vzz_1e21_V_per_m2": -4.14, "asymmetry": 0.63, "isotope": "61Ni", "quadrupole_coupling_size_MHz": 16.2, "highest_NQR_line_MHz": 8.63}, "Ni2": {"Vzz_1e21_V_per_m2": -2.43, "asymmetry": 0.78, "isotope": "61Ni", "quadrupole_coupling_size_MHz": 9.5, "highest_NQR_line_MHz": 5.21}, "Pt": {"Vzz_1e21_V_per_m2": -9.9, "asymmetry": 0.06, "Vzz_axis": "along c"}, "Ga": {"Vzz_1e21_V_per_m2": -1.43, "asymmetry": 0.23, "isotope": "69Ga", "quadrupole_coupling_size_MHz": 5.92, "highest_NQR_line_MHz": 2.99}}}, "ground_state": {"method": "r²SCAN", "program": "our DFT code", "energy_above_hull_meV_per_atom": 60, "magnetic_order": "none"}, "notes_on_the_results": {"notes": ["By Löwdin's projections in our DFT code, Pt's d orbitals hold 9.05 electrons, and dxy + dx²−y² − (dxz + dyz)/2 − dz² is −0.06, with z along the axis of Vzz. These counts move charge from anions to cations, so they compare only between sites with like neighbours, and to about 0.03 electron. A positive imbalance makes Vzz more positive, but uneven p orbitals, which aren't counted, often outweigh it.", "The gradient at Pt is what is left of large parts that cancel.", "The gradient at Ni1 and Ni2 is less sure than the known error says. In our repeats of gradients over 0.3 × 10²¹ V/m² that passed our other checks, our DFT code's and VASP's sizes differed by over a quarter at 17 of 48 sites of Ni, against 4% of the sites of most other elements.", "At Ni1, Ni2 and Ga, a coarser mesh of k-points may change the gradient by up to a quarter, or by 0.04 × 10²¹ V/m² where it is small."]}, "run_times": {"this_property": ["Our DFT code, r²SCAN single point with electric field gradients (6 atoms, 5,472 k-points): 59 s on 4 vCPUs (Intel Xeon).", "Our DFT code, r²SCAN single point with electric field gradients on a coarser k-mesh as a check (6 atoms, 2,496 k-points): 24 s on 4 vCPUs (Intel Xeon).", "Our DFT code, r²SCAN single point (6 atoms, 1,200 k-points): 29 s on 4 vCPUs (AMD EPYC).", "Together these used 7.5 vCPU-minutes."]}}